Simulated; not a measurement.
{"material": "bilayer CrP₂S₇", "family": "van der Waals bilayers", "design": {"layer": "CrP2S7"}, "joint": "bilayer CrP₂S₇", "method": "Two layers in vacuum, at 0 K, with their atoms and lattice relaxed in r²SCAN+rVV10 (PAW, 500 eV, and 700 eV for the lattice). They are also pressed up to 1.2 Å closer and relaxed again, and the lower minimum is kept. Stiffnesses are those between the layers' centres of mass, with each plane of atoms free to move as a whole, and that for shear is the mean of two directions. The parted layers keep the joint's lattice. Where a crystal has two unlike gaps that alternate, only one is calculated. Band gaps are found on a k-mesh, where any spin–orbit shift is r²SCAN's, and any shift to HSE06 is interpolated from a mesh that may be coarser. Energies and forces have no spin–orbit coupling or dipole correction. No other stacking, magnetic order or charge-density wave is sought.", "check_against_measurements": {"summary": "Against the shear modes of few-layer graphene, hBN and 18 stacks of chalcogenides, measured by Raman scattering or pump and probe, the mean shear stiffness was 38% off in a change between two of them, and it met the check's bar only without Bi₂Te₃ (Zhao et al., 2014), which had been set aside beforehand. It was too low in every case, and by 26 to 62% in the tellurides, among them MnBi₂Te₄ (Bartram et al., 2022), the only magnet or ternary, and one crystal's softer direction was threefold off (Froehlicher et al., 2017). Against breathing modes the normal stiffness was too low in 17 of 20 crystals, and most of its error is from Bi₂Te₃ and MnBi₂Te₄, whose measurements others contradict. The gap was 0.15 Å wider on average than 26 bulk crystals' (Crystallography Open Database), or 0.08 Å without the four whose outermost atoms are pnictogens. The work of separation missed its bar, and at 0.19 J/m² off in a change did no better than predicting none.", "properties": {"shear stiffness": {"bar": "met", "least_change_taken_as_resolved": "40%"}, "normal stiffness": {"bar": "missed, with an error in a change of 76% on all 20 crystals, against a bar of 28%, and 104% for predicting no change", "least_change_taken_as_resolved": "80%"}, "gap between the layers": {"bar": "missed, with an error in a change of 0.33 Å, against a bar of 0.15, and 0.64 for predicting no change", "least_change_taken_as_resolved": "0.35 Å"}}, "failed": {"work of separation": "an error in a change of 0.19 J/m², against a bar of 0.10 and 0.19 for predicting no change"}}, "start": "The layers began as they lie in a library's structure of the crystal, which a learned potential had relaxed. The library doesn't list that structure as measured. Their gap began at 2.96 Å. Once relaxed, they were pressed 1.2 Å closer and relaxed again, which led to the same energy, within 0.002 J/m².", "spins": "The spins began parallel. The cell's moment is 4.00 μB.", "k_mesh": [9, 9], "values": {"normal_stiffness_GPa_per_nm": 32.0, "breathing_mode_per_cm": 35.3, "breathing_mode_share_of_rigid_motion": 0.96, "shear_stiffness_GPa_per_nm": 6.8, "shear_modes_per_cm": [12.1, 19.9], "gap_between_outermost_nuclei_angstrom": 2.689, "nearest_atoms": "S–S", "nearest_distance_angstrom": 3.5, "work_of_separation_J_per_m2": 0.16, "rigid_pull_angstrom_and_J_per_m2": [[-0.37, 0.0346], [-0.19, 0.0076], [-0.01, 0.0], [0.17, 0.0042], [0.35, 0.0148], [0.53, 0.0283], [0.71, 0.0426], [0.89, 0.0563], [1.07, 0.0689]], "one_layer_as_it_lies_in_the_joint": {"method": "HSE06 without spin–orbit coupling", "band_gap_eV": 0}, "bilayer": {"method": "HSE06 without spin–orbit coupling", "band_gap_eV": 0}}, "structure_before_relaxing": {"lattice_angstrom": [[6.3928, 0.0, 0.0], [-0.6404, 6.3607, 0.0], [0.0, 0.0, 25.92]], "symbols": ["Cr", "P", "S", "S", "S", "S", "S", "P", "S", "S", "Cr", "P", "S", "S", "S", "S", "S", "P", "S", "S"], "positions_angstrom": [[2.925, 3.137, 9.718], [5.73, 4.204, 10.215], [3.124, 1.045, 10.821], [0.989, 3.486, 11.138], [4.121, 4.174, 11.478], [2.383, 5.028, 8.299], [5.025, 3.148, 8.616], [2.144, 0.239, 9.221], [2.012, 1.842, 7.958], [-0.531, 6.262, 9.718], [3.476, 3.747, 16.202], [-0.111, 4.814, 16.699], [3.676, 1.655, 17.304], [1.54, 4.096, 17.621], [4.673, 4.784, 17.962], [2.935, 5.638, 14.782], [5.577, 3.758, 15.099], [2.696, 0.849, 15.705], [2.564, 2.452, 14.442], [0.661, 0.511, 16.202]], "layer": [0, 0, 0, 0, 0, 0, 0, 0, 0, 0, 1, 1, 1, 1, 1, 1, 1, 1, 1, 1]}, "structure": {"lattice_angstrom": [[6.2971, 0.0468, 0.0], [-0.5843, 6.2701, 0.0], [0.0, 0.0, 25.92]], "symbols": ["Cr", "P", "S", "S", "S", "S", "S", "P", "S", "S", "Cr", "P", "S", "S", "S", "S", "S", "P", "S", "S"], "positions_angstrom": [[2.911, 3.1, 9.88], [5.672, 4.203, 10.368], [3.104, 0.988, 10.979], [1.009, 3.468, 11.317], [4.077, 4.188, 11.62], [2.375, 4.958, 8.44], [5.033, 3.117, 8.779], [2.105, 0.254, 9.37], [1.969, 1.838, 8.116], [-0.515, 6.212, 9.872], [3.468, 3.716, 16.05], [-0.078, 4.756, 16.56], [3.663, 1.603, 17.151], [1.566, 4.063, 17.49], [4.629, 4.78, 17.814], [2.911, 5.571, 14.613], [5.589, 3.735, 14.951], [2.647, 0.858, 15.562], [2.502, 2.447, 14.31], [0.612, 0.543, 16.058]], "layer": [0, 0, 0, 0, 0, 0, 0, 0, 0, 0, 1, 1, 1, 1, 1, 1, 1, 1, 1, 1]}, "run_times": ["r²SCAN+rVV10 relaxation of the lattice in the DFT code, 2 runs (20 atoms): 938 to 1,072 s each on 16 vCPUs (AMD EPYC, Intel Xeon).", "r²SCAN+rVV10 relaxation, 3 runs (10 to 20 atoms): 40 to 268 s each on 16 vCPUs (AMD EPYC).", "r²SCAN+rVV10 single points, 126 runs (20 atoms): 38 to 451 s each on 16 vCPUs (AMD EPYC, Intel Xeon).", "r²SCAN+rVV10 band edges, 4 runs (10 to 20 atoms): 27 to 83 s each on 16 vCPUs (AMD EPYC, Intel Xeon).", "HSE06 band edges, 2 runs (10 to 20 atoms): 75 to 475 s each on 16 vCPUs (AMD EPYC)."]}